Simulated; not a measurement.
{"formula": "AgScO2", "space_group": "P6_3/mmc", "property": "orbital make-up of the electronic states", "method": {"name": "r²SCAN, with Löwdin's projections of the states", "program": "our DFT code", "known_error": "In our tests on 61 crystals, our DFT code and VASP agreed within 0.05 eV on a centre and 1 point on a share nine times in ten, but another choice of orbitals often changes a share by 10 to 60% of itself, and typically moves a centre by 0.1 eV, or by 0.3 for an early metal's d and 0.7 for a metal's p."}, "notes": ["Our DFT code projects the states on free atoms' orbitals, made orthogonal by Löwdin's method, and our own script averages over energy, so counts and shares are approximate.", "A shell's centre is the mean energy of the middle 80% of its filled states, over all its element's atoms, and its marks are the means around their 10% and 90% points. Its count includes its share of the bonds, so a formally empty shell has one too.", "What a shell has below the lowest energy that is counted, as in the 2s bands of N, O and F, is left out, so its count can be short.", "Energies are from the valence-band top, and states are counted down to −12 eV. A shell may have gaps between its marks, so its centre is a mean and needn't be a level. Weight in a distant band can pull a mark far out, and the centre too.", "The shares of the highest filled and the lowest empty state are means over any states that are degenerate with them. Those within 0.3 eV can differ, since a flatter band nearby can outweigh that state.", "The d shell of Sc is wide enough to take in part of the neighbours' states, so its weight in the filled states can be too high.", "The remaining notes are on the crystal's structure and ground state.", "r²SCAN puts Cu's and Ag's filled d levels too high, so such a compound's gap is typically 0.8 to 1.5 eV too narrow, and can close."], "caution": "Some of these results are doubtful; see the notes after them.", "structure": {"cell": {"a": 3.204, "c": 12.401}, "sites": [["Ag", "2c", "1/3", "2/3", 0.25], ["Sc", "2a", 0, 0, 0], ["O", "4f", "1/3", "2/3", 0.0826]], "relaxed_in": "r²SCAN", "starting_structure": "a calculated one from the Materials Project"}, "values": {"filled_shells": {"Ag 4d": {"electrons_per_atom": 9.7, "centre_eV": -2.81, "lower_mark_eV": -4.4, "upper_mark_eV": -1.1}, "Sc 3d": {"electrons_per_atom": 1.2, "centre_eV": -3.23, "lower_mark_eV": -4.9, "upper_mark_eV": -1.4}, "O 2p": {"electrons_per_atom": 5.0, "centre_eV": -2.88, "lower_mark_eV": -4.8, "upper_mark_eV": -1.1}}, "shares_within_0.3_eV_of_the_valence_band_top_percent": {"Ag 4d": 52, "O 2p": 33, "Sc 3d": 3, "the rest": 12}, "shares_within_0.3_eV_of_the_conduction_band_bottom_percent": {"Ag 4d": 19, "O 2p": 14, "Sc 3d": 8, "the rest": 59}, "shares_of_the_highest_filled_state_percent": {"Ag 4d": 55, "O 2p": 34, "the rest": 12}, "shares_of_the_lowest_empty_state_percent": {"Ag 4d": 21, "O 2p": 10, "Sc 3d": 9, "the rest": 60}}, "ground_state": {"method": "r²SCAN", "program": "our DFT code", "energy_above_hull_meV_per_atom": 0, "magnetic_order": "none"}, "notes_on_the_results": {"notes": ["The rest of the states lies in shells that aren't named, such as most elements' outer s, or in no orbital, as between the atoms. At the conduction-band bottom it is so large that the named shells are a poor description. Most metals' empty p shells aren't projected on, so their neighbours' counts and shares take in part of that weight."]}, "run_times": {"this_property": ["Our DFT code, r²SCAN single point with density of states (8 atoms, 243 k-points, 2,000-point k-mesh for the density of states): 11 s on 4 vCPUs (AMD EPYC)."]}}